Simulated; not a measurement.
{"material": "amorphous As₂₇In₁₅S₅₈", "nominal_atomic_percent": {"As": 27.0, "In": 15.0, "S": 58.0}, "how_its_cells_were_made": "A learned potential (a NEP) cooled 6 melts of about 100 atoms (starting temperature 1200 K) at 0.7 K/ps, under 0.3 GPa, and another, PET-MAD, annealed them. VASP, in r²SCAN+rVV10 without spin, then relaxed each glass's atoms and volume at 0 K. The melts were cooled under a load, which was chosen to bring six trial glasses near their measured densities. So fast a quench leaves more disorder than a real glass has, and the composition may really crystallise or unmix.", "cells": 6, "density": {"method": "The volume that VASP's r²SCAN+rVV10 gave after the learned potential's quench.", "known_error": "It was about 4% under the measured density in 32 chalcogenide glasses and films.", "g_per_cm3": 3.68}, "thermal_conductivity": {"method": "Calculated by the harmonic theory of Allen and Feldman, in r²SCAN+rVV10 without spin, by our plane-wave PAW DFT code. That relaxed each cell's atoms again at its volume, to 0.003 eV/Å, and found its force constants by perturbation theory, at 300 eV and Γ. They were interpolated to 4×4×4 wavevectors, with the long-ranged forces of the Born charges. A mode's diffusivity sums its couplings to the others by the heat flux, and we gave that sum's delta function a Gaussian's standard deviation of 0.57 to 0.59 meV, which is four spacings of the lower half of the modes. The modes have Bose–Einstein statistics, and the structure is frozen at every temperature. Anharmonicity, the long free paths of sound waves, any electrons' heat and a film's interfaces are left out.", "known_error": "It usually reads low, and it failed its check on changes. For about 35 chalcogenide glasses and films at room temperature, it gave a median of about 0.75 of the measured value, and 0.6 to 1.15 for eight in ten. Most bulk selenides read about 0.7, as did Ge₂Sb₂Te₅, the best-measured film, while one laboratory's films and two Te-rich glasses mostly read high. It followed the changes among bulk Ge–Ga–Se glasses, but among like tellurides it did worse than assuming none. Other temperatures are unchecked, and many such glasses soften or crystallise below 600 K.", "numerical_tests": "In tests on about ten chalcogenide cells, another k-point moved the value at 300 K by up to 4%, and the recommended 500 eV by about 1% at most. Leaving out the Born charges' forces lowered it by 2 to 6%. VASP's force constants, with our own sum, gave 7% more in one cell. Twice the atoms moved GeSe₂'s by −1 ± 3%.", "at_300_k_w_per_m_k": 0.215, "its_standard_error_over_the_cells": 0.003, "by_cell_at_300_k_w_per_m_k": {"1": 0.224, "2": 0.208, "3": 0.214, "4": 0.216, "5": 0.222, "6": 0.207}, "thermal_diffusivity_at_300_k_mm2_per_s": 0.144, "by_temperature_w_per_m_k": {"100 K": 0.171, "150 K": 0.194, "200 K": 0.205, "250 K": 0.212, "300 K": 0.215, "400 K": 0.22, "500 K": 0.222, "600 K": 0.223}}, "minimum_thermal_conductivity": {"method": "Cahill and Pohl's formula, for comparison, with the speeds of sound from Voigt's averages of VASP's r²SCAN+rVV10 elastic constants. For those a learned potential proposed how the ions follow a strain.", "known_error": "It reads high. For about 35 chalcogenides, the value at 300 K was a median 1.3 times the measured one, and 1.1 to 2.1 for eight in ten. Such cells' Young's moduli average about 14% under the measured ones, so the speeds are probably a little low.", "longitudinal_and_transverse_speeds_km_per_s": [2.94, 1.55], "at_300_k_w_per_m_k": 0.38, "at_high_temperature_w_per_m_k": 0.39}, "thermodynamics": {"method": "Our harmonic sums over the same r²SCAN+rVV10 modes of our DFT code, at constant volume.", "known_error": "They weren't checked against measurements. They leave out anharmonicity, expansion, the glass transition and the configurational entropy.", "heat_capacity_j_per_g_k": {"100 K": 0.254, "150 K": 0.327, "200 K": 0.368, "250 K": 0.392, "300 K": 0.406, "400 K": 0.422, "500 K": 0.43, "600 K": 0.435}, "vibrational_entropy_at_300_k_j_per_k_and_mole_of_atoms": 34.0, "zero_point_energy_mev_per_atom": 35.9}, "vibrations": {"method": "Our sums over the same harmonic r²SCAN+rVV10 modes and Allen–Feldman diffusivities of our DFT code, with the cells pooled. A participation ratio is 1 where all atoms share a mode's energy equally.", "known_error": "They weren't checked against measurements. In four cells of various glasses, VASP's wavenumbers agreed within about 5 cm⁻¹ (root mean square). So small a cell describes the lowest band poorly, and overstates a localised mode's participation ratio.", "columns": ["per cent of the modes", "their mean diffusivity in mm²/s", "per cent of the conductivity at 300 K", "their mean participation ratio at Γ", "per cent of the infrared intensity at Γ, by the Born charges of every cell"], "by_wavenumber_per_cm": {"0 to 50": [9.5, 0.404, 29.1, 0.38, 1.3], "50 to 100": [19.3, 0.222, 32.3, 0.39, 4.8], "100 to 150": [15.4, 0.126, 14.4, 0.34, 7.3], "150 to 200": [10.9, 0.068, 5.3, 0.22, 6.8], "200 to 250": [8.5, 0.062, 3.6, 0.15, 17.4], "250 to 300": [11.6, 0.084, 6.4, 0.18, 30.5], "300 to 350": [13.9, 0.077, 6.6, 0.19, 21.9], "350 to 400": [10.1, 0.037, 2.2, 0.11, 9.0], "400 to 450": [0.8, 0.007, 0.0, 0.03, 1.1]}}, "dielectric_response": {"method": "Perturbation theory in r²SCAN+rVV10 by our DFT code, on one shifted k-point, with the ions' part from the harmonic modes at Γ. One soft mode can dominate that part in a cell, so these are medians over every cell.", "known_error": "These weren't checked against measurements, and defect levels in a quenched cell's gap can inflate them. In 99 chalcogenide cells the electronic constant was a median 6% above that of a method in VASP, and the static one 9%. In cell 2, the program warned that the k-points may be too few for this response.", "electronic_dielectric_constant": 6.8, "static_dielectric_constant": 14.2, "mean_born_charges_e": {"As": 1.87, "In": 3.22, "S": -1.71}}, "run_times": ["r²SCAN+rVV10 relaxation, perturbation theory with a field and Allen–Feldman sums in our DFT code, 6 runs (100 atoms): 621 to 765 s each on 16 vCPUs (AMD EPYC)."]}